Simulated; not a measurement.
{"formula": "YbMnSi2O7", "space_group": "C2", "property": "relaxed structure and formation energy", "method": {"name": "r²SCAN+U (U = 1.7 eV on Mn)", "program": "our DFT code", "known_error": "On oxides and halides with a U in our tests, it missed measured formation enthalpies by 0.03 eV per atom and volumes by 1% on average."}, "notes": ["The values with spin–orbit coupling rest on a further run, with no atom moved and the spins started along c. All the others leave it out. In our tests on six compounds, our DFT code and VASP differed by 0.01 eV per atom on average in the coupling's effect on the formation energy.", "The hull is built from a list of measured and predicted phases of these elements, in the same method. Most of those were relaxed by a learned potential and then loosely by DFT, which in a few left the potential's cell as it was.", "The energies of the metals with a U, and of O₂, F₂ and Cl₂, each have a shift that is fitted to measured formation enthalpies.", "The states at the Fermi level are averaged over about 0.1 eV.", "A label such as O1 counts that element's sites, in the structure's order.", "The formation energy is relative to fcc Yb, Mn's fitted energy, diamond Si and O₂'s fitted energy.", "Our list of phases has no other structure of this formula, so none was compared.", "r²SCAN binds trivalent Yb too weakly, by about 0.6 eV for each Yb atom beyond its usual error, and divalent YbCl₂ by 0.4, in our tests against measurement. It also puts Yb's filled 4f levels too high, which narrows the gap of a compound of divalent Yb or closes it.", "Its two gaps alone don't show whether spin–orbit coupling has inverted the bands.", "r²SCAN+U can choose the wrong magnetic order, or give one to a crystal that really has none."], "caution": "Some of these results are doubtful; see the notes after them.", "structure": {"cell": {"a": 6.481, "b": 8.532, "c": 4.613, "beta": 99.16}, "sites": [["Yb", "2a", 0, 0, 0], ["Mn", "2a", 0, 0.6184, 0], ["Si", "4c", 0.2253, 0.2911, 0.4155], ["O", "2b", 0, 0.2344, 0.5], ["O", "4c", 0.1172, 0.8016, 0.2757], ["O", "4c", 0.2121, 0.4522, 0.2295], ["O", "4c", 0.2281, 0.6397, 0.7882]], "relaxed_in": "r²SCAN+U (U = 1.7 eV on Mn)", "before_relaxation": {"source": "a calculated one from the Alexandria database", "space_group": "C2", "cell": {"a": 6.673, "b": 8.245, "c": 4.576, "beta": 100.44}, "sites": [["Yb", "2a", 0, 0, 0], ["Mn", "2a", 0, 0.6069, 0], ["Si", "4c", 0.2174, 0.273, 0.4219], ["O", "2b", 0, 0.2001, 0.5], ["O", "4c", 0.1219, 0.7832, 0.2622], ["O", "4c", 0.1854, 0.4428, 0.2341], ["O", "4c", 0.2166, 0.6252, 0.7829]]}}, "values": {"formation_energy_eV_per_atom": -2.958, "energy_above_hull_meV_per_atom": 52, "band_gap_eV": 0.0, "states_at_fermi_level_per_eV_per_atom": 0.13, "unenhanced_sommerfeld_coefficient_mJ_per_K2_per_mol_of_atoms": 0.31, "density_g_per_cm3": 5.23, "volume_Å3_per_atom": 11.44, "magnetic_order": "ferromagnetic", "kind_of_order_is_decided_in_this_method": false, "net_moment_μB_per_formula_unit": 4.99, "formation_energy_with_spin_orbit_eV_per_atom": -2.969, "band_gap_with_spin_orbit_eV": 0.07, "dimensions_of_bonding": 3, "is_polar": true, "nearest_neighbours_Å": {"Si–O": 1.62, "Mn–O": 1.91, "Yb–O": 2.18}, "neighbours": {"Yb": "8 O (6 at 2.18 to 2.32 and 2 at 3.05 Å) [2 more O at 3.61 Å]", "Mn": "6 O (2 at 1.91, 2 at 2.08 and 2 at 2.13 Å) [MnO₆ octahedron, uneven bonds, angles 80 to 107°]", "Si": "4 O (2 at 1.62, 1 at 1.64 and 1 at 1.65 Å) [SiO₄ tetrahedron, angles 99 to 114°]", "O1": "2 Si at 1.64 Å (146° apart) and 2 Yb at 3.05 Å", "O2, O3 and O4": "1 Si at 1.62 to 1.65 Å, 1 Mn at 1.91 to 2.13 Å and 1 Yb at 2.18 to 2.32 Å"}, "shortest_distances_of_other_pairs_Å": {"Si–Si": 3.14, "Mn–Si": 3.18, "Yb–Mn": 3.26, "Yb–Si": 3.33}, "lowest_mixture_of_other_formulas": [{"formula": "Yb2Si2O7", "space_group": "C2/m", "share_of_atoms": 0.444, "formation_energy_eV_per_atom": -3.389, "structure_is_from": "the Materials Project"}, {"formula": "SiO2", "space_group": "P3_221", "share_of_atoms": 0.273, "formation_energy_eV_per_atom": -3.12, "structure_is_from": "the Materials Project"}, {"formula": "Mn7SiO12", "space_group": "I4_1/acd", "share_of_atoms": 0.202, "formation_energy_eV_per_atom": -2.225}, {"formula": "YbMn2O5", "space_group": "Pbam", "share_of_atoms": 0.081, "formation_energy_eV_per_atom": -2.517, "structure_is_from": "the Materials Project"}], "energy_above_that_mixture_meV_per_atom": 52}, "notes_on_the_results": {"notes": ["DFT reaches this structure both by itself and after a learned potential has taken the relaxation's first steps. No distortion of lower symmetry was looked for, except any that an order of spins or orbitals brings, so the crystal may be unstable against one.", "Through its 8 O, Yb shares edges with 3 Mn and 2 Si, and corners with 2 Yb and 6 Si. Through its 6 O, Mn shares edges with 3 Yb, and corners with 6 Si. Through its 4 O, Si shares an edge with 1 Yb, and corners with 3 Yb, 3 Mn and 1 Si (Si–O–Si 146°).", "The magnetic order is undecided, since the lowest states are too close to rank with confidence.", "Occupations of the d shells' natural orbitals, out of 1 for each spin, with U = 1.7 eV on Mn: Mn, majority 1.00 × 3, 0.99, 0.42 and minority 0.22, 0.14, 0.07 × 2, 0.04.", "The electrons with a U may settle in several states, and this is the lowest that a search found in this cell.", "Any gap is under 0.05 eV. Its Fermi level lies about 0.2 eV below a gap of about 1.0 eV, with 1 hole between them for every 11 atoms.", "The crystal comes out as a metal with its U, which suits insulators: a U favours moments, and an order of charges or orbitals that would open a gap can be missed."]}, "run_times": {"relaxation_and_ground_state": ["The learned potential PET-OMat, first guess at the structure, which DFT may not use (11 atoms): 11 s on 4 vCPUs (AMD EPYC).", "Our DFT code, r²SCAN+U single point, 6 runs (11 atoms, spin-polarised): from 40 s (75 k-points) to 3.3 min (48 k-points, light settings) on 4 vCPUs, summing to 7.5 min.", "Our DFT code, r²SCAN+U single point, 19 runs (spin-polarised): from 25 s (11 atoms, 240 k-points, light settings) to 13 min (22 atoms, 144 k-points) on 16 vCPUs, summing to 77 min.", "Our DFT code, r²SCAN+U single point, 2 runs (22 atoms, 360 k-points, spin-polarised): 6.3 to 16 min each on 32 vCPUs.", "Our DFT code, r²SCAN+U search for the lowest filling of the orbitals, 3 runs (11 atoms, 24 k-points, spin-polarised, light settings): 34 to 73 s each on 4 vCPUs, summing to 2.6 min.", "Our DFT code, r²SCAN+U relaxation, 7 runs (spin-polarised): from 2.1 min (11 atoms, 324 k-points, 5 steps) to 30 min (22 atoms, 80 k-points, 12 steps) on 16 vCPUs, summing to 70 min.", "Our DFT code, r²SCAN+U relaxation, 4 runs (22 atoms, spin-polarised): from 7.2 min (144 k-points, 8 steps) to 43 min (360 k-points, 12 steps) on 32 vCPUs, summing to 79 min.", "Our DFT code, r²SCAN+U relaxation, with its SCF unconverged, 3 runs (22 atoms, spin-polarised): from 83 s (80 k-points) to 9.2 min (384 k-points) on 16 vCPUs, summing to 12 min.", "Our DFT code, r²SCAN+U single point with band energies, 2 runs (11 atoms, 768 k-points, spin-polarised): 4.4 min (bands at 58 k-points) and 5.5 min (bands at 498 k-points) on 16 vCPUs (Intel Xeon).", "Our DFT code, r²SCAN+U single point with density of states (11 atoms, 196 k-points, 1,568-point k-mesh for the density of states, spin-polarised): 2.0 min on 16 vCPUs (Intel Xeon).", "Our DFT code, r²SCAN+U+SOC single point with density of states (11 atoms, 196 k-points, 1,568-point k-mesh for the density of states): 11 min on 16 vCPUs (Intel Xeon).", "Our DFT code, r²SCAN+U+SOC single point with band energies, 2 runs (11 atoms, 196 k-points): 9.7 min (bands at 19 k-points) and 11 min (with a search for the band edges over many further k-points) on 16 vCPUs (Intel Xeon).", "Together these used 109 vCPU-hours."]}}